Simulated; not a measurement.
{"formula": "Hf3Fe5P4", "space_group": "Pm", "property": "Bader charges", "method": {"name": "r²SCAN, with Bader's analysis of the density", "program": "our DFT code", "known_error": "In our tests on over 100 crystals, our DFT code's and VASP's mean charges of an element differed by 0.01 e in the median, and by about 0.3 e at most, in perchlorates, where our DFT code's match a calculation with all the electrons."}, "notes": ["Sites are numbered by element in the order of the structure's list, and are given only where an element's atoms differ by 0.05 e or more.", "A Bader charge is not an oxidation state: in a salt it's usually smaller, and in an alloy it also counts how the atoms share the space.", "Our own script averages the atoms' charges, and gives any maximum of the density on a bond between two like atoms of a non-metal or metalloid to those atoms.", "Electrons between the atoms, as in an electride, count as an atom's unless the density has a maximum there.", "The values leave out spin–orbit coupling.", "The remaining notes are on the crystal's structure and ground state.", "r²SCAN puts the magnetic metals Cr, Fe and Co too low in energy beside many of their compounds, so one that has been made can seem unstable, most of all where that element is among its competing phases.", "In square sheets of Fe in tetrahedra, r²SCAN gives moments that are too large, and often a gap. Real crystals with such sheets are mostly metals, with smaller moments or, as in FeSe and LiFeAs, no magnetic order.", "r²SCAN can give a metal moments that are too large, or that the real one lacks, and can choose the wrong order."], "values": {"mean_charges_e": {"Hf": 1.61, "Fe": 0.14, "P": -1.38}, "charges_of_unlike_sites_e": {"Fe1": -0.01, "Fe2": 0.16, "Fe3": 0.54, "Fe4": 0.03, "Fe5": -0.04, "P1": -1.37, "P2": -1.24, "P3": -1.32, "P4": -1.6}, "mean_basin_volumes_Å3": {"Hf": 12.5, "Fe": 11.4, "P": 16.4}}, "structure": {"cell": {"a": 6.18, "b": 3.639, "c": 7.111, "beta": 92.14}, "sites": [["Hf", "1a", 0, 0, 0], ["Hf", "1a", 0.4907, 0, 0.8467], ["Hf", "1b", 0.548, 0.5, 0.4812], ["Fe", "1a", 0.3807, 0, 0.2245], ["Fe", "1a", 0.8869, 0, 0.6022], ["Fe", "1b", 0.0505, 0.5, 0.33], ["Fe", "1b", 0.1589, 0.5, 0.7215], ["Fe", "1b", 0.6712, 0.5, 0.1121], ["P", "1a", 0.2444, 0, 0.5198], ["P", "1a", 0.7509, 0, 0.2873], ["P", "1b", 0.3047, 0.5, 0.0612], ["P", "1b", 0.7892, 0.5, 0.8029]], "relaxed_in": "r²SCAN", "starting_structure": "a guess, made by putting other elements into another crystal's structure, and relaxing or resizing it with learned potentials"}, "ground_state": {"method": "r²SCAN", "program": "our DFT code", "energy_above_hull_meV_per_atom": 46, "magnetic_order": "antiferromagnetic"}, "notes_on_the_results": {"notes": ["The remaining notes are on the crystal's structure and ground state.", "Against the structure on which the magnetic orders were first compared, the lowest one's relaxation shifts atoms by up to 0.06 Å."]}, "run_times": {"this_property": ["Our DFT code, r²SCAN single point with Bader charges (24 atoms, 288 k-points, spin-polarised): 11 min on 16 vCPUs (Intel Xeon)."]}}